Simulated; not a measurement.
{"formula": "Sc5Pt4Al", "space_group": "P4/mmm", "property": "relaxed structure and formation energy", "method": {"name": "r²SCAN", "program": "our DFT code", "known_error": "On alloys and other crystals with few anions or none in our tests, it missed measured formation enthalpies by 0.05 eV per atom and volumes by 1.5% on average. Its competing phases and elements may have used any of our builds. Put on one zero, their energies agreed within 0.13 meV per atom in nine of ten, but about one magnetic run in fifty ended in another state."}, "notes": ["A learned potential took the relaxation's first steps, and DFT finished it. No distortion of lower symmetry was looked for, except any that an order of spins or orbitals brings, so the crystal may be unstable against one.", "The values with spin–orbit coupling rest on a further run, with no atom moved. All the others leave it out. In our tests on six compounds, our DFT code and VASP differed by 0.01 eV per atom on average in the coupling's effect on the formation energy.", "The hull is built from a list of measured and predicted phases of these elements, in the same method. Most of those were relaxed by a learned potential and then loosely by DFT, which in a few left the potential's cell as it was.", "In our tests the cohesive energies of 22 transition metals missed by 0.4 eV per atom on average, and a compound carries its elements' errors in proportion.", "The states at the Fermi level are averaged over about 0.1 eV.", "A label such as Sc1 counts that element's sites, in the structure's order.", "The formation energy is relative to hcp Sc (ferromagnetic in r²SCAN, unlike the real metal; the moments lower that metal by about 40 meV per Sc atom), fcc Pt and fcc Al.", "Our list of phases has no other structure of this formula, so none was compared."], "values": {"formation_energy_eV_per_atom": -1.139, "energy_above_hull_meV_per_atom": 73, "cohesive_energy_eV_per_atom": 5.78, "band_gap_eV": 0.0, "states_at_fermi_level_per_eV_per_atom": 0.55, "unenhanced_sommerfeld_coefficient_mJ_per_K2_per_mol_of_atoms": 1.31, "density_g_per_cm3": 9.49, "volume_Å3_per_atom": 18.05, "magnetic_order": "none", "formation_energy_with_spin_orbit_eV_per_atom": -1.12, "band_gap_with_spin_orbit_eV": 0.0, "states_at_fermi_level_with_spin_orbit_per_eV_per_atom": 0.56, "dimensions_of_bonding": 3, "is_polar": false, "nearest_neighbours_Å": {"Sc–Pt": 2.79, "Sc–Al": 2.93}, "neighbours": {"Sc1": "8 Pt at 2.87 Å and 6 Sc (2 at 3.28 and 4 at 3.30 Å)", "Sc2": "8 Pt (4 at 2.84 and 4 at 2.89 Å) and 6 Sc (1 at 3.23, 1 at 3.28 and 4 at 3.30 Å)", "Sc3": "4 Pt at 2.79 Å, 4 Al at 2.93 Å and 6 Sc (1 at 3.23, 4 at 3.30 and 1 at 3.55 Å)", "Pt1": "8 Sc (4 at 2.84 and 4 at 2.87 Å) and 6 Pt (4 at 3.30, 1 at 3.32 and 1 at 3.33 Å)", "Pt2": "8 Sc (4 at 2.79 and 4 at 2.89 Å), 1 Al at 3.29 Å and 5 Pt (4 at 3.30 and 1 at 3.32 Å)", "Al": "8 Sc at 2.93 Å, 2 Pt at 3.29 Å and 4 Al at 3.30 Å"}, "lowest_mixture_of_other_formulas": [{"formula": "Sc3Pt2", "space_group": "P-3m1", "share_of_atoms": 0.5, "formation_energy_eV_per_atom": -1.157, "structure_is_from": "OQMD"}, {"formula": "ScPtAl", "space_group": "Pnma", "share_of_atoms": 0.3, "formation_energy_eV_per_atom": -1.232, "structure_is_by_analogy": true}, {"formula": "ScPt", "space_group": "Cmcm", "share_of_atoms": 0.2, "formation_energy_eV_per_atom": -1.32, "structure_is_from": "OQMD"}], "energy_above_that_mixture_meV_per_atom": 73}, "structure": {"cell": {"a": 3.302, "c": 16.553}, "sites": [["Sc", "1a", 0, 0, 0], ["Sc", "2g", 0, 0, 0.1979], ["Sc", "2g", 0, 0, 0.3928], ["Pt", "2h", 0.5, 0.5, 0.1005], ["Pt", "2h", 0.5, 0.5, 0.301], ["Al", "1d", 0.5, 0.5, 0.5]], "relaxed_in": "r²SCAN", "before_relaxation": {"source": "a calculated one from the Alexandria database", "space_group": "P4/mmm", "cell": {"a": 3.288, "c": 16.853}, "sites": [["Sc", "1a", 0, 0, 0], ["Sc", "2g", 0, 0, 0.199], ["Sc", "2g", 0, 0, 0.3947], ["Pt", "2h", 0.5, 0.5, 0.101], ["Pt", "2h", 0.5, 0.5, 0.3014], ["Al", "1d", 0.5, 0.5, 0.5]]}}, "notes_on_the_results": {"notes": ["The ScPt in the mixture lies 15 meV per atom below a measured form, which is in space group Pm-3m (COD 1523662).", "No lower state came from starting with parallel spins."]}, "run_times": {"relaxation_and_ground_state": ["The learned potential PET-MAD, first guess at the structure, which DFT may not use (10 atoms): 9 s on 4 vCPUs (AMD EPYC).", "Our DFT code, r²SCAN single point, 5 runs (10 atoms): from 11 s (50 k-points, spin-polarised) to 19 s (256 k-points, spin-polarised, light settings) on 4 vCPUs (AMD EPYC), summing to 75 s.", "Our DFT code, r²SCAN relaxation (10 atoms, 256 k-points, 5 steps): 10 s on 16 vCPUs (AMD EPYC).", "Our DFT code, r²SCAN single point with band energies (10 atoms, 288 k-points, bands at 141 k-points): 10 s on 16 vCPUs (AMD EPYC).", "Our DFT code, r²SCAN single point with density of states (10 atoms, 98 k-points, 784-point k-mesh for the density of states): 17 s on 4 vCPUs (AMD EPYC).", "Our DFT code, r²SCAN+SOC single point with density of states (10 atoms, 98 k-points, 784-point k-mesh for the density of states): 16 s on 16 vCPUs (AMD EPYC).", "Together these used 16 vCPU-minutes."]}}